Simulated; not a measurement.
{"formula": "RbYO2", "space_group": "R-3m", "property": "point defect", "of": {"defect": "Zr on Y's site"}, "method": {"name": "DD-RSH-CAM supercell at one k-point, with the atoms held where r²SCAN left them after a search in PBEsol, and corrected for its size", "program": "VASP 6.6.1, with our DFT code for the band gap and the permittivities, and pydefect 0.10.1 for the correction", "known_error": "Seventeen donors' levels were 0.19 eV from measured ones on average, but the six deeper than 0.1 eV were 0.4 off and the worst 1.7."}, "notes": ["Charges from +1 to −1 were calculated, in a supercell of 48 atoms whose images lie 9.7 Å apart. There, at one mean-value k-point, away from Γ, VASP relaxed nine defect structures with PBEsol, and then, with r²SCAN, the best at each charge that the defect held. A relaxation stops, often at its first step in the second functional, once it is predicted to gain under 4 meV more in the first or 8 meV in the second, and that gain is counted. One that runs out of steps may have up to 50 meV left. The size correction (after Kumagai and Oba) uses a static permittivity of 9.9 to 16.1 by axis.", "Only the nearest neighbours are listed, so longer bonds may be left out.", "In our tests on nine oxides of Zn, Cd or main-group metals, DD-RSH-CAM's gap was always wider than the measured one, by 0.7 eV on average. So this gap may be too wide, and levels may lie nearer one edge or both than is given.", "The remaining notes are on the crystal's structure and ground state.", "The gap in r²SCAN is typically 20 to 30% too narrow, by our tests."], "caution": "Some of these results are doubtful; see the notes after them.", "values": {"host_band_gap_eV": 6.81, "stable_charges": [1, 0], "further_charges_may_be_stable": true, "transition_levels": [{"charges": "+1/0", "above_valence_band_eV": 6.26, "below_conduction_band_eV": 0.55}]}, "structure": {"cell": {"a": 3.482, "c": 19.517}, "sites": [["Rb", "3a", 0, 0, 0], ["Y", "3b", 0, 0, 0.5], ["O", "6c", 0, 0, 0.2253]], "relaxed_in": "r²SCAN", "starting_structure": "a calculated one from the Materials Project"}, "ground_state": {"method": "r²SCAN", "program": "our DFT code", "energy_above_hull_meV_per_atom": 0, "magnetic_order": "none"}, "notes_on_the_results": {"notes": ["VASP then ran DD-RSH-CAM on two of the defect's structures and on the perfect cell, with the atoms held. Those are the states that were stable in r²SCAN or might become so, with any other spin that lay lowest in PBEsol but that neither of the two could hold, and the hybrid hasn't tested any other charge. The valence-band top is the perfect cell's highest level, moved by r²SCAN's step from its k-point to the true top, and the gap of 6.8 eV is DD-RSH-CAM's by our DFT code. DD-RSH-CAM's share of exact exchange falls from 100% at short range to 29% at long range, which is the inverse of the crystal's electronic permittivity, and is half way between at 0.3 Å.", "As the Fermi level rises through the gap, the defect's charge goes from +1 to 0. (+1/0) lies 6.26 eV above the valence-band top and 0.55 eV below the conduction-band bottom. No negative state was found to be stable in the gap (but no starting structure put a second electron into the first one's distortion).", "Counting from the valence-band top, the study from r²SCAN's energies, in HSE06's gap of 5.2 eV, has (+1/0) at 4.60 eV. That puts (+1/0) 0.57 eV below HSE06's conduction-band bottom. That study's energy at a charge of 0 isn't plain r²SCAN's, whose self-interaction tends to spread a carrier. The trapped electron's energy is taken from its orbital, as calculated in the same structure without that carrier.", "At a charge of +1, it has 6 O at 2.16 Å, where Y had 6 O at 2.31 Å. At a charge of 0, with one unpaired electron and 76% of the atoms' spin on one Zr, it has 6 O at 2.22 to 2.26 Å, where Y had 6 O at 2.31 Å.", "With self-interaction taken out, the study in r²SCAN traps an electron 0.57 eV from the conduction-band bottom, at a charge of 0. Methods can differ by half an eV or more on such a carrier, even on one structure.", "Where Zr has a partly filled d or f shell, its levels are less sure, since its structures and spins come from semilocal functionals, and a hybrid too can misplace such a shell. At a charge of −1 the extra electrons spread widely from each of the search's usual starting structures that settled in PBEsol, whose conduction band lies too low. So three distorted starting structures were relaxed again at a k-point where that band lies 0.29 eV higher. None gave a settled structure with those electrons localised in the gap. A DX centre isn't ruled out.", "Another form of this crystal is 2 meV per atom lower, so this one may be unstable to a distortion that this supercell can't hold."]}, "run_times": {"this_property": ["Our DFT code, r²SCAN DFPT permittivity and Born charges with their ground state (4 atoms, 196 k-points, further k-points of its own for the field's response): 5 s on 4 vCPUs (Intel Xeon 6975P-C).", "Our DFT code, RPA@r²SCAN dielectric matrix at one q-point with its ground state (4 atoms, 16 k-points, 613 empty bands, 150 eV screening cutoff): 8 s on 4 vCPUs (Intel Xeon).", "Our DFT code, DD-RSH-CAM single point (4 atoms, 81 k-points): 11 s on 16 vCPUs (Intel Xeon).", "Our DFT code, DD-RSH-CAM's screened stand-in single point with band energies (4 atoms, 81 k-points, bands at 2 k-points): 17 s on 16 vCPUs (Intel Xeon).", "Our DFT code, r²SCAN single point (4 atoms, 196 k-points): 5 s on 4 vCPUs (AMD EPYC).", "Our DFT code, HSE06 single point with band energies (4 atoms, 81 k-points, bands at 2 k-points): 13 s on 16 vCPUs (AMD EPYC).", "Our DFT code, r²SCAN single point with band energies (4 atoms, 432 k-points, bands at 4 k-points): 6 s on 4 vCPUs (AMD EPYC).", "Our DFT code, r²SCAN DFPT Γ-point phonons, permittivity and Born charges with their ground state (4 atoms, 196 k-points, further k-points of its own for the field's response): 11 s on 4 vCPUs (AMD EPYC 9R45).", "pydefect, finite-size charge corrections, 13 runs: 2 to 3 s each on 4 vCPUs, summing to 28 s.", "Its runs, timed or not, include those on the perfect crystal, and the semilocal search for the defect's structures."]}}